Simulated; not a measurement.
{"formula": "CuNiTe3", "space_group": "Cmc2_1", "property": "magnetic moments under pressure", "method": {"name": "r²SCAN, from cells of slightly less and more volume with the shape and atoms relaxed, at 0 K", "program": "dft", "known_error": "In our tests of r²SCAN on three strongly magnetic metals, the net moment's fall with pressure was within 12% of the measured one in two of them, but three times too small in YFe₂, and in 29 crystals whose d ln m/d ln V was 1 or more, another meta-GGA found no magnetic order in half, and typically differed by a factor of two in the rest."}, "notes": ["The values leave out spin–orbit coupling."], "caution": "Some of these results are doubtful; see the notes after them.", "values": {"log_moment_slope_with_log_volume": null, "hydrostatic_bulk_modulus_GPa": 62.8}, "structure": {"cell": {"a": 3.972, "b": 20.636, "c": 5.431}, "sites": [["Cu", "4a", 0, 0.0152, 0], ["Ni", "4a", 0, 0.3264, 0.0134], ["Te", "4a", 0, 0.131, 0.7851], ["Te", "4a", 0, 0.2123, 0.226], ["Te", "4a", 0, 0.4428, 0.8081]], "relaxed_in": "r²SCAN", "starting_structure": "a calculated one from the Alexandria database"}, "ground_state": {"method": "r²SCAN", "program": "dft", "energy_above_hull_meV_per_atom": 69, "magnetic_order": "antiferromagnetic"}, "notes_on_the_results": {"notes": ["With 2% less and more volume (steps of 0.02 in ln V), and the shape and atoms relaxed, in the same magnetic order, the pressure changes by +1.27 and −1.24 GPa, which is a bulk modulus of 62.8 GPa. Each 1% of volume changes a by 0.28%, b by 0.33% and c by 0.38%.", "The integral of the spin density's size, which is 0.15 μB per atom, changes by −35.71% when squeezed and by +17.94% when stretched. Those make no single slope, as where the spin state changes. The squeezed side alone gives a d ln m/d ln V of 17.86 and the stretched side 8.97, and neither counts as a result.", "The remaining notes are on the crystal's structure and ground state.", "Only some starts reach its moments, and DFT often gives such a metal moments that the real one lacks, so this one's may not be real.", "In its magnetic order, a distortion shifts atoms by up to 0.02 Å, which is averaged out in the structure that is given."]}, "run_times": {"this_property": ["r²SCAN relaxation in a fixed cell, 11 runs (20 atoms, 200 k-points, spin-polarised): from 1.9 min to 6.0 min (both of those: 1 step) on 16 vCPUs (Intel Xeon), summing to 38 min."]}}